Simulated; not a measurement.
{"formula": "Y4Zn5Ge6", "space_group": "Cmc2_1", "property": "electron–phonon coupling and superconductivity", "method": {"name": "An attempt at harmonic phonons and their coupling to the electrons by linear response in PBEsol, without spin–orbit coupling, and then at the isotropic Eliashberg equations, with an assumed μ* of 0.13, the conventional value (arXiv:cond-mat/9604124), which we take at the phonons' root mean square energy", "program": "dft", "known_error": "In our tests on 33 superconductors, which were without spin–orbit coupling, it missed the measured transition temperatures by a factor of about two on average, and 19 values of λ that are inferred from experiment by a factor of 1.4. Those runs had passed the checks that this one failed."}, "notes": ["It's in PBEsol since the DFT code's linear response in r²SCAN, as we've set it up, could have outlasted the time that we give a run."], "caution": "Some of these results are doubtful; see the notes after them.", "values": {"electron_phonon_coupling_lambda": null, "superconducting_temperature_K": null}, "structure": {"cell": {"a": 4.215, "b": 18.499, "c": 15.298}, "sites": [["Y", "4a", 0, 0.0173, 0], ["Y", "4a", 0, 0.0318, 0.2618], ["Y", "4a", 0, 0.1693, 0.8037], ["Y", "4a", 0, 0.1762, 0.4448], ["Zn", "4a", 0, 0.1509, 0.1267], ["Zn", "4a", 0, 0.2996, 0.1249], ["Zn", "4a", 0, 0.3456, 0.7715], ["Zn", "4a", 0, 0.3506, 0.4808], ["Zn", "4a", 0, 0.4339, 0.1832], ["Ge", "4a", 0, 0.114, 0.6181], ["Ge", "4a", 0, 0.2213, 0.9879], ["Ge", "4a", 0, 0.2258, 0.2636], ["Ge", "4a", 0, 0.4315, 0.9036], ["Ge", "4a", 0, 0.4331, 0.6287], ["Ge", "4a", 0, 0.4398, 0.3535]], "relaxed_in": "r²SCAN", "starting_structure": "a calculated one from the Materials Project"}, "ground_state": {"method": "r²SCAN", "program": "dft", "energy_above_hull_meV_per_atom": 0, "magnetic_order": "none"}, "notes_on_the_results": {"notes": ["No value is given. It is a semimetal or a poor metal, with a plasma energy of 1.3 eV in PBEsol, whose few carriers depend too much on the functional and the mesh.", "The run's numbers follow all the same. They may be far off.", "The DFT code relaxed the crystal again in PBEsol, where its volume is 2.9% smaller. Linear response gave its harmonic phonons and their coupling to the electrons, on a mesh that stands for a supercell 11 Å wide. The electrons' smearing of 0.4 eV, with which the phonons were calculated, can hide a weak charge-density wave. For the sums over the Fermi surface, the phonons and their coupling were interpolated onto a much denser mesh.", "Coupling: λ = 0.12, with 0.09 states per eV per atom at PBEsol's Fermi level. The phonons that couple have a logarithmic mean of 15.5 meV and a root mean square of 18.5 meV, so λ⟨ω²⟩ = 41 meV². That product goes inversely as the mass of the atoms that move, so it weighs light atoms most, and compares the strength of scattering only between crystals of like masses. The highest phonon is 30.2 meV.", "Phonons under 17.3 meV give half of λ. By wavevector, the 21% of the zone that couples most strongly gives half. The three lowest of the 90 branches give 5%. By the atoms that move, Y gives 0.03, Zn gives 0.04 and Ge gives 0.05.", "Transition: the isotropic Eliashberg equations give none down to 0.1 K with an assumed repulsion of μ* = 0.13, or even 0.10.", "The coupling makes the electrons 1 + λ = 1.12 times as heavy, and with that their heat capacity over the temperature is γ = 3.72 mJ/(mol K²) per formula unit. The bands alone give a plasma energy of E = 1.3 eV and a Fermi speed of v = 0.38 × 10⁶ m/s, in the mean over directions. With no isotropic transition, no gap, penetration depth or coherence length is given.", "With an eighth of the points on the mesh for the Fermi surface, λ comes out within 1%. The full mesh's density of states is within 3% of the converged one. The phonons' own mesh wasn't refined. The phonons were calculated directly at none of the wavevectors that would double the primitive cell, so an instability there could be missed.", "The remaining notes are on the crystal's structure and ground state.", "The ground state's bands, in r²SCAN, touch or overlap only slightly, and that functional can close a real gap."]}, "run_times": {"this_property": ["PBEsol single point (30 atoms, 20 k-points): 24 s on 4 vCPUs (AMD EPYC).", "PBEsol single point (30 atoms, 180 k-points): 34 s on 16 vCPUs (Intel Xeon).", "PBEsol relaxation, 2 runs (30 atoms): 28 s (40 k-points, 6 steps) and 36 s (80 k-points, 5 steps) on 16 vCPUs (AMD EPYC).", "PBEsol DFPT electron–phonon coupling with its ground state, Boltzmann resistivity and Eliashberg equations (30 atoms, 81 k-points, 3-point q-mesh, 1,536-point fine k- and q-mesh): 3.0 h on 60 vCPUs (Intel Xeon).", "Together these used 182 vCPU-hours."]}}